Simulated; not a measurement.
{"formula": "Li4GeS4", "space_group": "Pnma", "property": "an insulator's quasiparticle gap, as photoemission measures it", "method": {"name": "G₀W₀, starting from the crystal as relaxed in r²SCAN", "program": "dft", "settings": {"start": "HSE06"}, "as_run": ["G₀W₀ from HSE06, by the DFT code, on the structure that r²SCAN relaxed in the DFT code, with the screening's full dependence on frequency and without spin–orbit coupling or phonons."], "by_quantity": ["band gap, least direct gap: G₀W₀ from HSE06"], "in_general": "One step of many-body perturbation theory corrects a starting functional's band edges for screened exchange and correlation. Excitons, phonons and spin–orbit coupling, which usually lower absorption edges, are left out. Started from r²SCAN it averaged 0.1 eV above 24 simple solids' measured gaps, and started from HSE06 0.3, scattering by 0.2. From r²SCAN, shallow filled d levels left gaps too narrow, by 1.4 eV in CuCl and 0.5 in ZnO, probably partly because our basis is incomplete. The DFT code calculates the quasiparticle levels. Our own scripts extrapolate them in plane waves and k-points, interpolate the corrections onto the crystal's denser bands, and for heavy atoms may estimate spin–orbit coupling from its effect in r²SCAN."}, "notes": ["G₀W₀ from HSE06, by the DFT code, on the structure that r²SCAN relaxed in the DFT code, with the screening's full dependence on frequency and without spin–orbit coupling or phonons."], "caution": "Some of these results are doubtful; see the notes after them.", "structure": {"cell": {"a": 14.056, "b": 7.744, "c": 6.172}, "sites": [["Li", "4a", 0, 0, 0], ["Li", "4c", 0.0874, 0.25, 0.3724], ["Li", "8d", 0.1778, 0.5012, 0.8135], ["Ge", "4c", 0.4112, 0.25, 0.851], ["S", "4c", 0.0621, 0.25, 0.7684], ["S", "4c", 0.414, 0.25, 0.2091], ["S", "8d", 0.1563, 0.5141, 0.2186]], "relaxed_in": "r²SCAN", "starting_structure": "a measured one from the Crystallography Open Database"}, "values": {"band_gap_by_G₀W₀_from_HSE06_in_eV": 4.77, "least_direct_gap_by_G₀W₀_from_HSE06_in_eV": 4.83, "excess_of_the_least_direct_gap_over_the_band_gap_by_G₀W₀_from_HSE06_in_eV": 0.06}, "notes_on_the_results": {"notes": ["Band gap by G₀W₀: 4.77 eV, indirect, from Γ to a point near k = (0, 0, 0.33). The least direct gap is 4.83 eV, at Γ. Here k is in the reciprocal axes of the conventional cell.", "In HSE06, G₀W₀'s two edge states lie 3.65 eV apart. With bare exact exchange in place of HSE06's exchange and correlation they would lie 9.8 eV apart, so screening takes back 5.0 eV. The quasiparticles' weights Z are 0.80 at the top and 0.82 at the bottom.", "Convergence: 8 k-points, with the screening and the empty bands cut off at 100 eV, give an unconverged 4.71 eV. Extrapolating the mesh, from 4 and 8 points, changes that by −0.01 eV. Extrapolating the basis, by runs with harder PAW files and cutoffs of up to 260 eV on a coarser mesh, from r²SCAN, and by a remainder that is fitted to higher cutoffs in small cells, changes it by +0.06 eV. An edge lies between the mesh's points, where the correction is interpolated. The numerical error is about ±0.06 eV, mostly from the basis.", "Spin–orbit coupling changes r²SCAN's gap by under 0.02 eV."], "on_the_method": {"caveats": ["An edge lies between the mesh's points, where the correction is interpolated. The numerical error is about ±0.06 eV, mostly from the basis."], "uncertainty_of_the_calculation": {"band gap": "0.06 eV"}}}, "run_times": {"this_calculation": ["G₀W₀@HSE06 quasiparticle energies with their ground state, 2 runs (36 atoms, 1,625 bands, 100 eV screening cutoff): 97 s (4 k-points) and 3.2 min (8 k-points) on 16 vCPUs (Intel Xeon).", "G₀W₀@r²SCAN quasiparticle energies with their ground state, 2 runs (36 atoms, 2 k-points): 46 s (1,625 bands, 100 eV screening cutoff) and 2.0 min (1,741 bands, 105 eV screening cutoff) on 4 vCPUs (AMD EPYC).", "G₀W₀@r²SCAN quasiparticle energies with their ground state (36 atoms, 2 k-points, 3,333 bands, 165 eV screening cutoff): 2.2 min on 16 vCPUs (AMD EPYC).", "G₀W₀@r²SCAN quasiparticle energies with their ground state (36 atoms, 2 k-points, 6,495 bands, 260 eV screening cutoff): 5.8 min on 60 vCPUs (AMD EPYC).", "r²SCAN single point with band energies, 2 runs (36 atoms, 18 k-points): 12 s (bands at 2 k-points) and 12 s (bands at 1 k-point) on 4 vCPUs (AMD EPYC).", "r²SCAN+SOC single point with band energies (36 atoms, 18 k-points, with a search for the band edges over many further k-points): 31 s on 16 vCPUs (AMD EPYC).", "Together these used 8.1 vCPU-hours."]}}